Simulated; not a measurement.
{"formula": "C6H8F12N4Ta2", "space_group": "P2_1/c", "property": "relaxed structure and formation energy", "method": {"name": "r²SCAN+rVV10", "program": "dft", "known_error": "On molecular and organic crystals with hydrogen in our tests, none with a Hubbard U, it put 14 formation energies 0.1 eV per atom below their measured enthalpies, and made volumes 5% too small, on average. Its competing phases and elements may have used any of our builds. Put on one zero, their energies agreed within 0.13 meV per atom in nine of ten, but about one magnetic run in fifty ended in another state."}, "notes": ["The values with spin–orbit coupling rest on a further run, with no atom moved. All the others leave it out.", "The hull is built from a list of measured and predicted phases of these elements, in the same method. Most of those were relaxed by a learned potential and then loosely by DFT, which in a few left the potential's cell as it was.", "In our tests the cohesive energies of 22 transition metals missed by 0.4 eV per atom on average, and a compound carries its elements' errors in proportion.", "The formation energy leaves out zero-point energy, which matters with so much hydrogen, and in our tests those of compounds rich in N–H bonds lay 0.06 to 0.19 eV per atom below their measured enthalpies.", "The cohesive energy is relative to free atoms, and not to free molecules.", "An organic compound can lie far above the hull and still keep, since its bonds change only over high barriers.", "The groups are judged by their atoms' distances, and leave out bonds to metals.", "A label such as C1 counts that element's sites, in the structure's order.", "The formation energy is relative to bcc Ta, graphite, N₂ molecules, H₂ molecules and F₂ molecules.", "Our list of phases has no other structure of this formula, so none was compared.", "In a crystal of molecules, the gap in r²SCAN+rVV10 was typically 35 to 45% narrower than by G₀W₀ in our tests."], "structure": {"cell": {"a": 5.031, "b": 13.674, "c": 10.668, "beta": 108.02}, "sites": [["Ta", "4e", 0.1688, 0.1908, 0.0497], ["C", "4e", 0.2804, 0.551, 0.1042], ["C", "4e", 0.413, 0.5703, 0.8361], ["C", "4e", 0.4695, 0.0044, 0.5617], ["N", "4e", 0.2859, 0.5181, 0.2226], ["N", "4e", 0.4722, 0.054, 0.7586], ["H", "4e", 0.1464, 0.611, 0.059], ["H", "4e", 0.1771, 0.5437, 0.2827], ["H", "4e", 0.2602, 0.6275, 0.8259], ["H", "4e", 0.4928, 0.5891, 0.6536], ["F", "4e", 0.0574, 0.1988, 0.6299], ["F", "4e", 0.0849, 0.1025, 0.1729], ["F", "4e", 0.2105, 0.676, 0.5601], ["F", "4e", 0.2379, 0.2257, 0.4224], ["F", "4e", 0.2734, 0.0791, 0.9664], ["F", "4e", 0.539, 0.2042, 0.163]], "relaxed_in": "r²SCAN+rVV10", "before_relaxation": {"source": "a measured one from the Crystallography Open Database", "space_group": "P2_1/c", "cell": {"a": 5.263, "b": 13.697, "c": 10.754, "beta": 105.5}, "sites": [["Ta", "4e", 0.1547, 0.1879, 0.0463], ["C", "4e", 0.2921, 0.5481, 0.1091], ["C", "4e", 0.4193, 0.5713, 0.8406], ["C", "4e", 0.4711, 0.0051, 0.5626], ["N", "4e", 0.297, 0.5157, 0.2251], ["N", "4e", 0.4714, 0.0561, 0.7558], ["H", "4e", 0.1848, 0.6006, 0.0645], ["H", "4e", 0.1965, 0.5384, 0.2746], ["H", "4e", 0.2884, 0.6195, 0.8433], ["H", "4e", 0.4898, 0.5894, 0.6694], ["F", "4e", 0.0317, 0.202, 0.6182], ["F", "4e", 0.0606, 0.1014, 0.1656], ["F", "4e", 0.1866, 0.6696, 0.5651], ["F", "4e", 0.2395, 0.2285, 0.425], ["F", "4e", 0.2789, 0.0791, 0.9699], ["F", "4e", 0.4911, 0.2032, 0.1614]]}}, "values": {"formation_energy_eV_per_atom": -1.582, "energy_above_hull_meV_per_atom": 92, "cohesive_energy_eV_per_atom": 5.07, "band_gap_eV": 4.03, "gap_is_direct": false, "least_direct_gap_eV": 4.08, "density_g_per_cm3": 3.46, "volume_Å3_per_atom": 10.9, "magnetic_order": "none", "formation_energy_with_spin_orbit_eV_per_atom": -1.582, "band_gap_with_spin_orbit_eV": 3.95, "least_direct_gap_with_spin_orbit_eV": 3.95, "covalent_groups_of_non_metals_per_formula_unit": {"C6H8N4": 1}, "dimensions_of_bonding": 0, "is_polar": false, "nearest_neighbours_Å": {"N–H": 1.02, "C–H": 1.08, "C–C": 1.4, "H–F": 1.73, "Ta–F": 1.89}, "neighbours": {"Ta": "6 F (2 at 1.89, 1 at 1.90 and 3 at 1.92 Å) [TaF₆ octahedron]", "C1 and C2": "1 H at 1.08 Å, 1 N at 1.33 Å and 1 C at 1.40 Å (N–C–C 108°)", "C3": "3 C (2 at 1.40 and 1 at 1.45 Å)", "N1 and N2": "1 H at 1.02 to 1.03 Å, 1 C at 1.33 Å and 1 N at 1.33 Å (C–N–N 109 to 110°)", "H1 and H3": "1 C at 1.08 Å", "H2": "1 N at 1.03 Å, facing 1 F at 1.73 Å (N–H···F 158°)", "H4": "1 N at 1.02 Å, facing 1 F at 1.88 Å (N–H···F 132°)", "F1, F4, F5 and F6": "1 Ta at 1.89 to 1.92 Å", "F2 and F3": "1 H at 1.73 to 1.88 Å (bonded to another atom) and 1 Ta at 1.92 Å"}, "lowest_mixture_of_other_formulas": [{"formula": "TaF5", "space_group": "C2/m", "share_of_atoms": 0.312, "formation_energy_eV_per_atom": -3.488, "structure_is_from": "the Materials Project"}, {"formula": "NH4HF2", "space_group": "Pmna", "share_of_atoms": 0.25, "formation_energy_eV_per_atom": -1.183, "structure_is_from": "the Materials Project"}, {"formula": "Ta(NH3)3F5", "space_group": "P2_1/c", "share_of_atoms": 0.188, "formation_energy_eV_per_atom": -1.522, "structure_is_from": "the Materials Project"}, {"formula": "C", "share_of_atoms": 0.188}, {"formula": "N2", "space_group": "P4_2/mnm", "share_of_atoms": 0.062, "formation_energy_eV_per_atom": -0.047, "structure_is_from": "the Materials Project"}], "energy_above_that_mixture_meV_per_atom": 92}, "measured": ["Measured at 223 K: a = 5.263 Å, b = 13.697 Å, c = 10.754 Å and β = 105.50° (Boldog et al., Crystal Growth & Design, 2009; COD 4509507). The relaxed volume is 6.6% smaller. In the measured cell, the relaxed fractional coordinates put every atom within 0.25 Å of its measured place.", "Measured: volume 11.67 Å³/atom (223 K, diffraction)."], "notes_on_the_results": {"notes": ["DFT reaches this structure both by itself and after a learned potential has taken the relaxation's first steps. No distortion of lower symmetry was looked for, except any that an order of spins or orbitals brings, so the crystal may be unstable against one.", "Its volume ends 7% smaller than in the measured structure from which it began. The calculation leaves out thermal and zero-point expansion.", "The strongest bonds, judged by their lengths, form separate C₆H₈N₄ and TaF₆ groups, and the shortest contact between those is H–F at 1.73 Å. Between atoms other than H it is N–F at 2.68 Å.", "The relaxed crystal is itself among the listed phases, and the Materials Project or the COD lists a sample in its space group.", "No moments survive from a start with parallel spins.", "The band gap is indirect, from the zone-boundary point k = (0.5, 0, 0) to Γ. The least direct gap lies at the zone-boundary point k = (0.5, 0, 0). Here k is in the reciprocal axes of the conventional cell."]}, "run_times": {"relaxation_and_ground_state": ["The learned potential PET-MAD, first guess at the structure, which DFT may not use (64 atoms): 24 s on 4 vCPUs (AMD EPYC).", "r²SCAN+rVV10 single point, 3 runs (64 atoms): from 11 s (12 k-points) to 32 s (20 k-points, spin-polarised) on 16 vCPUs, summing to 63 s.", "r²SCAN+rVV10 relaxation, 4 runs (64 atoms): from 26 s (12 k-points, 5 steps) to 48 s (20 k-points, 11 steps) on 16 vCPUs (Intel Xeon), summing to 2.3 min.", "r²SCAN+rVV10 single point with band energies, 3 runs (64 atoms, 20 k-points): from 32 s (bands at 10 k-points) to 42 s (bands at 44 k-points) on 16 vCPUs (Intel Xeon), summing to 1.8 min.", "r²SCAN+rVV10+SOC single point with band energies (64 atoms, 12 k-points, bands at 12 k-points): 43 s on 16 vCPUs (Intel Xeon).", "Together these used 95 vCPU-minutes."]}}